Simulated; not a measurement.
{"film": "amorphous LaAlO₃", "guest": "Rh", "charge": "0", "method": "Plane-wave PAW DFT in our DFT code, at Γ, in fixed periodic cells with one added atom of the guest. Many starts were proposed by a learned potential, and r²SCAN found every structure here, with a cutoff of 330 eV, coarse grids and a held total spin. Energies are single points at those structures, with a free spin and the program's search for lower electronic states, in r²SCAN, r²SCAN+rVV10 and PBEsol at 570 eV, and in HSE06 and DD-PBE0 at 510 eV. (The cutoffs are smooth, and the program's warnings quote their upper ends, 10% higher.) Another method may prefer another site, spin or path than r²SCAN's. DD-PBE0 is PBE0 with 1/ε∞ of exact exchange, here 0.29. A full shell with a wide gap was tested for a magnetic state only in r²SCAN. There is no spin–orbit coupling, and no thermal or zero-point term. A cell's highest filled and lowest empty Kohn–Sham levels are given where they lie at the guest, shifted for its images, which can put them outside the gap.", "cells": "The film is modelled by 6 periodic cells, with no surface, which were chosen from 8 for a low energy and a wide gap. First the learned potential PET-MAD-S 1.6 quenched them from the melt at a median rate of about 60 K/ps, with springs to keep hot anions from pairing. r²SCAN, in an earlier build of our DFT code, then aged each by keeping whichever of over 100 local disturbances lowered it, and r²SCAN+rVV10 relaxed it to zero stress. This record uses 2 of them.", "check_against_measurements": "This film and charge haven't been checked. In the method's main check, which it missed, singly charged ions' barriers in SiO₂ and As₂Se₃ were about a quarter too low. Six looser comparisons were from 56% too low to 31% too high, and four disputed or doubtful measurements were missed by factors of 2 to 9.", "known_errors": "Cells' barriers scatter by a median 21% of their mean. A missed chain leaves a barrier too high, and a missed site too low. Searched twice as hard from another seed, 11 barriers under 2.8 eV moved by a mean of 7% (37% at worst). Higher ones are usually too high: 11 moved by a mean of 12% (39% at worst), mostly downwards. The RPA, at r²SCAN's structures, differed from 113 full shells' barriers by a mean of 4%, and VASP's r²SCAN from 14 barriers by 1%. In cells four times as large, 9 barriers at charge +1 moved by a mean of 1.4%, and 3 other saddles weren't found again. Real films have rarer and deeper traps, and other defects, than a few small cells do.", "film_alone": {"atoms_in_a_cell": {"Al": 21, "La": 21, "O": 63}, "density_g_per_cm3": 4.99, "r²SCAN_permittivity_at_Γ_as_a_median_of_three_cells": {"static": 16.14, "optical": 3.48}, "gap_at_Γ_eV": {"r²SCAN": 4.15, "r²SCAN+rVV10": 4.06, "PBEsol": 3.61, "HSE06": 5.2, "DD-PBE0": 6.3}}, "definitions": "A cell's barrier is the highest top on the lowest chain of hops found that takes the guest from its lowest site to a site at least 10 Å away, and counts from the lowest site. The search, in r²SCAN, pulled the guest from the low sites in many directions, ran elastic bands between some of them, converged the saddles that mattered, and relaxed to both sides of each. The other methods were run only at the first site and r²SCAN's one or two highest tops, so they can miss their own highest. It's that atom's own barrier, with no field and no other defect. The charge is the whole cell's, and the barrier has no correction for its images. The film's strain energy is that of its atoms as they stand, with the guest taken away, over the untouched film. Its lasting change compares the last site with the first, each emptied and relaxed. Two of the film's atoms count as bonded up to 0.33 Å over their covalent radii's sum, unless both are Si, Ge, B or P and they share two or more N, O or C neighbours. A bond is listed as broken or made only if their distance also changes by over 0.5 Å, and a metal's contacts with metals, Si or Ge aren't listed.", "this_charge's_mean_energy_over_the_stablest_at_mid-gap_eV": {"r²SCAN": 0.74, "HSE06": 0.98}, "mean_barrier_eV": {"r²SCAN": 1.72, "r²SCAN+rVV10": 1.74, "PBEsol": 1.56, "HSE06": 1.71, "DD-PBE0": 1.73}, "methods_spread_percent_of_r²SCAN's": 10, "methods_agree_on_the_cells'_order": true, "rates": {"about": "log₁₀ of the rate a second of such a move, from each method's mean barrier, with an assumed prefactor of 10¹³ a second, no field, and the film and the charge unchanged. An error of 0.2 eV is 1.5 powers of ten at 400 °C.", "100 °C": {"r²SCAN": -10.2, "r²SCAN+rVV10": -10.5, "PBEsol": -8.1, "HSE06": -10.1, "DD-PBE0": -10.4, "r²SCAN's_slowest_and_fastest_cells": [-12.4, -8.0]}, "400 °C": {"r²SCAN": 0.1, "r²SCAN+rVV10": 0.0, "PBEsol": 1.3, "HSE06": 0.2, "DD-PBE0": 0.0, "r²SCAN's_slowest_and_fastest_cells": [-1.1, 1.4]}}, "by_cell": {"cell 1": {"search": "7 paths that a learned potential proposed, 159 pulls and 14 bands met 104 sites and 30 converged saddles, in 7,845 force calls, of which the last 3,929 gained little or nothing.", "barrier_eV": {"r²SCAN": 1.55, "r²SCAN+rVV10": 1.56, "PBEsol": 1.35, "HSE06": 1.53, "DD-PBE0": 1.56}, "r²SCAN": {"lowest_site": {"film's_bonds_changed": "none", "neighbours_Å": "O 2.22, O 2.29, O 2.42, O 2.48, Al 2.71, La 2.79", "guest's_Bader_charge_e": 0.02, "cell's_moment_μB": 1.0, "guest's_Hirshfeld_moment_μB": 0.84, "highest_filled_level": {"over_the_film's_valence_edge_eV": 2.18, "share_on_the_guest": 0.65}, "film's_strain_energy_eV": 0.44, "atoms_within_3.6_Å_of_the_guest_xyz": "O -1.72 1.02 0.98; O 1.69 -0.79 -1.34; O 1.58 1.30 1.31; O -1.23 -1.82 -1.16; Al -1.55 -0.40 -2.19; La 0.96 -2.62 -0.07; O 1.47 1.84 -1.71; Al 1.42 0.35 -2.62; Al -2.60 1.83 -0.28; La 0.11 3.07 1.10; La 3.20 0.62 -0.14; O -0.31 -2.60 1.99; O -0.22 0.23 -3.29; O -2.74 0.85 -1.73; Al -0.07 -1.38 3.21; Al -1.97 1.00 2.73"}, "highest_top": {"distance_from_the_lowest_site_Å": 2.3, "film's_bonds_changed_since_then": {"broken": {"La–O": 1}, "made": {"La–O": 1}}, "neighbours_Å": "O 2.16, O 2.20, Al 2.44, O 2.47, La 2.58, La 2.81", "guest's_Bader_charge_e": -0.06, "cell's_moment_μB": 1.0, "guest's_Hirshfeld_moment_μB": 0.73, "highest_filled_level": {"over_the_film's_valence_edge_eV": 1.54, "share_on_the_guest": 0.71}, "lowest_empty_level": {"over_the_film's_valence_edge_eV": 2.86, "share_on_the_guest": 0.63}, "film's_strain_energy_eV": 0.7, "atoms_within_3.6_Å_of_the_guest_xyz": "O 0.23 2.14 -0.07; O 0.00 0.53 2.14; Al -1.62 -0.45 1.78; O -1.82 -1.61 0.43; La -0.61 -1.72 -1.83; Al 1.03 1.86 1.48; La 1.76 1.41 -1.67; O 0.86 -2.68 -0.06; O 0.45 -0.07 -3.05; Al 2.46 -1.91 0.05; O 2.97 -0.76 -1.20; O 2.72 1.75 1.09; O 2.89 -1.32 1.64"}, "hops": [{"top_eV": 1.55, "neighbours_at_the_top_Å": "O 2.16, O 2.20, Al 2.44, O 2.47, La 2.58, La 2.81", "next_site_eV": 0.73, "neighbours_there_Å": "O 2.13, O 2.17, O 2.36, Al 2.48, Al 2.51, O 2.63, La 2.71, La 2.77, La 3.53", "guest_moves_Å": 3.5, "film's_largest_move_Å": 0.6, "lesser_sites_passed": 3}, {"top_eV": 1.49, "neighbours_at_the_top_Å": "O 2.21, O 2.25, O 2.26, O 2.30, Al 2.46, Al 2.48, La 2.87, La 2.87, La 3.31, La 3.62", "next_site_eV": 0.53, "neighbours_there_Å": "O 2.01, O 2.10, O 2.31, Al 2.46, La 2.72", "guest_moves_Å": 2.7, "film's_largest_move_Å": 1.0, "lesser_sites_passed": 2}, {"top_eV": 1.25, "neighbours_at_the_top_Å": "O 2.01, O 2.14, La 2.54, O 2.57, La 2.86", "next_site_eV": 0.38, "neighbours_there_Å": "O 2.16, O 2.17, O 2.23, La 2.58", "guest_moves_Å": 2.1, "film's_largest_move_Å": 0.5}, {"top_eV": 1.25, "neighbours_at_the_top_Å": "O 1.96, O 2.19, O 2.41, La 2.59, Al 2.67", "next_site_eV": 0.29, "neighbours_there_Å": "O 2.21, O 2.26, O 2.27, La 2.75, La 3.16", "guest_moves_Å": 3.5, "film's_largest_move_Å": 0.7, "lesser_sites_passed": 2}, {"top_eV": 1.1, "neighbours_at_the_top_Å": "O 2.14, O 2.34, O 2.67, La 2.77, La 3.07", "next_site_eV": 0.31, "neighbours_there_Å": "O 2.20, O 2.23, O 2.42, La 2.69, La 3.34", "guest_moves_Å": 1.1, "film's_largest_move_Å": 1.2, "lesser_sites_passed": 5}, {"top_eV": 0.91, "neighbours_at_the_top_Å": "O 2.09, O 2.20, O 2.48, La 2.65, La 2.71", "next_site_eV": 0.7, "neighbours_there_Å": "O 1.99, O 2.00, La 2.66, La 2.91, La 2.96", "guest_moves_Å": 2.0, "film's_largest_move_Å": 0.4}], "film's_bonds_changed_at_the_end": {"broken": {"La–O": 3}, "made": {"La–O": 3}}, "lasting_change_in_the_film_eV": 0.0}}, "cell 2": {"search": "333 pulls and 10 bands met 133 sites and 33 converged saddles, in 13,199 force calls, of which the last 4,263 gained little or nothing.", "barrier_eV": {"r²SCAN": 1.88, "r²SCAN+rVV10": 1.92, "PBEsol": 1.76, "HSE06": 1.89, "DD-PBE0": 1.9}, "r²SCAN": {"lowest_site": {"film's_bonds_changed": {"broken": {"La–O": 1}, "made": {"La–O": 1}}, "neighbours_Å": "O 1.98, O 2.04, Al 3.09", "guest's_Bader_charge_e": -0.09, "cell's_moment_μB": 1.0, "guest's_Hirshfeld_moment_μB": 0.84, "highest_filled_level": {"over_the_film's_valence_edge_eV": 1.63, "share_on_the_guest": 0.71}, "lowest_empty_level": {"over_the_film's_valence_edge_eV": 2.81, "share_on_the_guest": 0.73}, "film's_strain_energy_eV": 0.74, "atoms_within_3.6_Å_of_the_guest_xyz": "O -1.50 -0.63 -1.13; O 1.86 0.73 0.40; Al 2.42 -0.83 1.06; Al -0.57 -1.25 -2.52; O -0.48 1.71 2.46; O 1.33 -1.67 2.18; Al -1.96 0.83 2.24; La 2.06 1.03 -2.08; O -2.82 1.05 0.75; La 0.53 2.97 0.82; La -2.36 1.71 -1.44; O -0.24 1.71 -3.04; O -0.04 -2.88 -2.03; O 2.79 -2.15 -0.05; La -3.10 -1.73 0.41; O 0.93 -0.81 -3.38; La 0.56 -3.49 0.65"}, "highest_top": {"distance_from_the_lowest_site_Å": 7.8, "film's_bonds_changed_since_then": {"broken": {"La–O": 5}, "made": {"La–O": 2}}, "neighbours_Å": "O 2.08, O 2.08, La 2.59", "guest's_Bader_charge_e": 0.12, "cell's_moment_μB": 1.0, "guest's_Hirshfeld_moment_μB": 0.75, "highest_filled_level": {"over_the_film's_valence_edge_eV": 1.84, "share_on_the_guest": 0.73}, "lowest_empty_level": {"over_the_film's_valence_edge_eV": 3.02, "share_on_the_guest": 0.6}, "film's_strain_energy_eV": 1.55, "atoms_within_3.6_Å_of_the_guest_xyz": "O -1.23 0.74 -1.50; O -0.45 -1.97 0.49; La 1.93 1.35 1.07; O -0.07 2.66 0.50; O 2.49 -1.14 0.64; La -2.13 -1.55 -1.08; O 1.36 -1.23 -2.31; La -0.22 -1.35 2.71; O 2.35 1.39 -1.45; La 0.64 0.89 -3.25; La 1.51 -3.14 -0.37; O 1.20 0.51 3.25; La -2.46 2.34 1.08"}, "hops": [{"top_eV": 0.9, "neighbours_at_the_top_Å": "O 2.09, O 2.40, O 2.47, La 2.79, La 2.80, Al 2.98", "next_site_eV": 0.43, "neighbours_there_Å": "O 2.08, O 2.14, O 2.28, La 2.67, La 2.76", "guest_moves_Å": 2.1, "film's_largest_move_Å": 1.2}, {"top_eV": 1.59, "neighbours_at_the_top_Å": "O 2.08, La 2.42, O 2.59, O 2.66", "next_site_eV": 0.84, "neighbours_there_Å": "O 2.08, O 2.13, O 2.42, La 2.66", "guest_moves_Å": 3.9, "film's_largest_move_Å": 1.0, "lesser_sites_passed": 2}, {"top_eV": 1.58, "neighbours_at_the_top_Å": "O 2.09, O 2.15, O 2.50, La 2.55, La 2.78", "next_site_eV": 1.03, "neighbours_there_Å": "O 2.11, O 2.15, O 2.19, La 2.54, La 2.98", "guest_moves_Å": 3.2, "film's_largest_move_Å": 1.1, "lesser_sites_passed": 3}, {"top_eV": 1.88, "neighbours_at_the_top_Å": "O 2.08, O 2.08, La 2.59", "next_site_eV": 1.29, "neighbours_there_Å": "O 2.19, O 2.24, O 2.30, La 2.40, O 2.45", "guest_moves_Å": 1.5, "film's_largest_move_Å": 0.6}, {"top_eV": 1.67, "neighbours_at_the_top_Å": "O 2.06, O 2.19, O 2.33, La 2.56", "next_site_eV": 0.96, "neighbours_there_Å": "O 1.97, O 2.00, La 2.86", "guest_moves_Å": 1.7, "film's_largest_move_Å": 1.5, "lesser_sites_passed": 2}, {"top_eV": 1.26, "top_is": "a site with next to no barrier beside it", "neighbours_at_the_top_Å": "O 2.06, O 2.10, La 2.71, Al 2.71, La 2.73", "next_site_eV": 1.26, "neighbours_there_Å": "O 2.06, O 2.10, La 2.71, Al 2.71, La 2.73", "guest_moves_Å": 2.0, "film's_largest_move_Å": 1.0, "lesser_sites_passed": 1}], "film's_bonds_changed_at_the_end": {"broken": {"La–O": 4}, "made": {"La–O": 5}}, "lasting_change_in_the_film_eV": 0.37}}}, "run_times": ["further relaxations at one charge, in r²SCAN at the searches' cutoff, in our DFT code, 2 runs (106 atoms): 138 to 166 s each on one H100.", "a stretch of the search for hops, in r²SCAN at the searches' cutoff, in our DFT code, 3 runs (106 atoms): 759 to 3,153 s each on one H100.", "searches for saddles and their ends with a learned potential, and not DFT, 2 runs (106 atoms): 367 to 422 s each on one shared H100.", "saddles from proposed paths, in r²SCAN at the searches' cutoff, in our DFT code (106 atoms): 237 s on one H100.", "bands that could complete a lower chain, in r²SCAN at the searches' cutoff, in our DFT code, 2 runs (106 atoms): 98 to 108 s each on one H100.", "single points in r²SCAN, with the search for lower states, in our DFT code, 7 runs (105 to 106 atoms): 55 to 663 s each on 8 vCPUs (AMD EPYC 9755, Intel Xeon).", "single points in r²SCAN, then r²SCAN+rVV10, then PBEsol, with the search for lower states, in our DFT code, 5 runs (106 atoms): 222 to 372 s each on 8 vCPUs (AMD EPYC, AMD EPYC 9755).", "single points in HSE06, then DD-PBE0, with the search for lower states, in our DFT code, 5 runs (106 atoms): 27 to 34 s each on one H100.", "relaxations of the film with the guest taken out, in r²SCAN at the searches' cutoff, in our DFT code, 2 runs (105 atoms): 575 to 970 s each on 4 vCPUs (Intel Xeon)."]}